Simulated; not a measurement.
{"series": "The residual resistivity of Zr2Si (CuAl2 type) as it loses its order", "what_changes": "the long-range chemical order, and lastly the lattice", "about": "These values are gathered from the members' own records, and the series may have further members that aren't given here. A pair of members is compared in the methods that have both. The methods disagree on it if two put it in opposite orders, each by more than any stated margin, and it's otherwise too close to tell if one is within that margin. Signs are counted likewise. A percentage is null where the mean size is within the margin. Agreement between methods doesn't show that they're right.", "quantities": [{"quantity": "the residual resistivity, in µΩ·cm", "methods_and_checks": [{"for": ["an order of 0.74"], "about": "The Kubo–Greenwood formula on plane-wave DFT in VASP, with our own extrapolation from an added scattering rate η to none, in three random supercells of about 200 sites, with their atoms at rest after relaxations by a learned potential and then PBEsol. The cells' scatter leaves a value unsure by several per cent or more, in all the methods alike, so close members' order is unsure. We didn't calculate whether a crystal would hold so much disorder. We compared about 680 of our results with about 3 defects for each 100 sites, in PBEsol, with the dilute limit by another method and program, which they needn't match exactly. In hosts with ample carriers, about 530 defects with no spin gave a median of 0.99 times that limit, with four fifths between 0.78 and 1.22 times, and all between 0.3 and 2.5. Another 70 weak scatterers, whose limit is under 5 µΩ·cm, gave 0.8 to 2.3 times, and 34 that were run with spin 0.2 to 1.9. In semimetals and other hosts with few carriers, 46 gave 0.1 to 3.3 times. That leaves out the cases that we call unresolved and ten whose guests lay in another place, and no larger amount was compared. The functionals share these errors, so their spread is no bound on them. This method narrowly passed its lab check on crystals. r²SCAN (or PBEsol, for three with moments) was off by a factor of 1.32 on average, where our limit for passing is 1.35, against the measured residual resistivities of 21 crystals with 2 to 26% of vacancies or solutes. It gave 0.6 to 1.3 times the measured value, but 3.5 times for one nitride whose perfect crystal is unstable. It put in the right order all ten pairs that differ only in amount, and whose measured values differ by over 20%. None had interstitials or exchanged atoms, and none was of NiAl, TiN, Ru, Mo, Rh or Ir."}, {"for": ["amorphous"], "about": "The Kubo–Greenwood formula on plane-wave DFT in VASP, with our own extrapolation from an added scattering rate η to none, in three glasses of about 140 atoms that a learned potential quenched, with their atoms at rest after relaxations by a learned potential and then PBEsol. The cells' scatter leaves a value unsure by several per cent or more, in all the methods alike, so close members' order is unsure. We haven't tested the size of the glass's cell, or the speed of its quench. This method missed its lab check on glasses. r²SCAN (or PBEsol, for one with moments) was off by a factor of 1.5 on average, where our limit for passing is 1.35, against the measured resistivities of 14 amorphous alloys of transition metals with Si, Al or N. It was too low for 12 of them, and sevenfold too low for the richest in Si. It also put two of Ti with Si in the wrong order, among three pairs that differ only in composition. All were of two elements, only one had N, and none had Cu, Ru, Rh, Ir, B, C, O or two transition metals."}], "members": [{"member": "an order of 0.74", "r²SCAN": 188.0, "PBEsol": 177.0, "LDA": 175.0}, {"member": "amorphous", "r²SCAN": 192.0, "PBEsol": 178.0, "LDA": 175.0}], "agreement": {"margin": 2.0, "all methods": {"on_each_member's_sign": {"agree": 2, "disagree": 0}, "on_each_pair's_order": {"agree": 0, "disagree": 0, "too_close_to_tell": 1}}, "PBEsol against r²SCAN": {"on_each_member's_sign": {"agree": 2, "disagree": 0}, "on_each_pair's_order": {"agree": 0, "disagree": 0, "too_close_to_tell": 1}, "mean_difference": -12.5, "mean_absolute_difference_as_percent_of_the_mean_size": 6.6, "mean_absolute_difference_in_changes_between_members_as_percent_of_their_mean_size": 75.0}, "LDA against r²SCAN": {"on_each_member's_sign": {"agree": 2, "disagree": 0}, "on_each_pair's_order": {"agree": 0, "disagree": 0, "too_close_to_tell": 1}, "mean_difference": -15.0, "mean_absolute_difference_as_percent_of_the_mean_size": 7.9, "mean_absolute_difference_in_changes_between_members_as_percent_of_their_mean_size": 100.0}}}]}